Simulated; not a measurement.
{"material": "amorphous Ge₁₉Sb₁₉Te₆₂", "family": "selector and phase-change alloys", "design": {"base": "Te", "second": "Ge", "second_percent": 19, "third": "Sb", "third_percent": 19, "fourth": null, "fourth_percent": 0}, "nominal_atomic_percent": {"Ge": 19.0, "Sb": 19.0, "Te": 62.0}, "method": "One cell of this glass, which learned potentials quenched from the melt and DFT then relaxed. One cell's values scatter about the glass's. The melts were cooled under a load, which was chosen to bring six trial glasses near their measured densities. So fast a quench leaves more disorder than a real glass has, and the composition may really crystallise or unmix. VASP then calculated the cells in r²SCAN+rVV10 at one k-point, without spin. A cell counts as relaxed if no force is over 0.15 eV/Å. A learned potential proposes how the ions follow a strain or a field, and directions in which it slides are pinned. That can leave one cell's modulus a fifth too high. The moduli are Voigt's averages, an upper bound. Neighbours are counted within 0.4 Å of the sum of their covalent radii but not across four-membered rings, and their means are over the atoms. The mean bond length averages each kind of bond's median. The formation energy is from the elements' crystals and molecules, whose runs had their own cutoff and k-meshes, with no correction. The electrons' responses are plain r²SCAN's. The spectrum is of independent electrons on a finer mesh, with the empty bands raised by HSE06's shift. Tauc's line is fitted where α is 100,000 to 400,000 per cm. The index is at 1550 nm, from that spectrum alone. The index leaves out the defects' absorption, below the Tauc gap or under 0.25 eV in r²SCAN. A nearly gapless cell's index can be a fifth from the others'.", "check_against_measurements": {"summary": "Against measurements on chalcogenide films and glasses, this method's mean error, and its root-mean-square error in a change, were: density 3% low and 4% (32 cases, and 1 with no value); Young's modulus 14% low and 20% (32 cases); index 7% high and 11% (18 cases); dielectric constant κ 4% high and 24% (8 cases, and 2 with no value); Tauc gap 22% low and 29% (27 cases). Over amorphous materials of all sorts, they were 1% high and 2% for 50 bond lengths, and 1% high and 13% for 53 coordination numbers. Between like materials the Tauc gap did no better than predicting no change. There were too few cases to judge dielectric constant κ. No formation energy or thermal conductivity was compared.", "properties": {"density": {"bar": "met", "least_change_taken_as_resolved": "10%"}, "Young's modulus": {"bar": "missed, with an error in a change of 20%, against a bar of 13% and 44% for predicting no change", "least_change_taken_as_resolved": "22%"}, "refractive index": {"bar": "missed, with an error in a change of 11%, against a bar of 3.5% and 22% for predicting no change", "least_change_taken_as_resolved": "13%"}, "mean bond length": {"bar": "missed, with an error in a change of 2.7% among films, against a bar of 2% and 22% for predicting no change", "least_change_taken_as_resolved": "4%"}, "mean coordination number": {"bar": "missed, with an error in a change of 13% (15% among films), against a bar of 10% and 69% for predicting no change", "least_change_taken_as_resolved": "17%"}}, "failed": {"Tauc gap, between like materials": "an error in a change of 29%, against a bar of 9% and 24% for predicting no change"}}, "atoms_in_the_cell": {"Ge": 19, "Sb": 20, "Te": 63}, "density_g_per_cm3": 5.662, "youngs_modulus_gpa": 23.691, "mean_coordination": 2.745, "mean_bond_length_angstrom": 2.79, "formation_energy_ev_per_atom": 0.024, "bulk_modulus_gpa": 17.883, "shear_modulus_gpa": 9.26, "failures": [], "structure_from_the_learned_potential": {"cubic_cell_side_angstrom": 14.999, "positions_angstrom": {"Ge": [[2.971, 12.108, 5.771], [5.727, 2.208, 6.402], [7.076, 4.865, 1.159], [8.521, 8.053, 8.71], [7.469, 8.815, 0.669], [14.106, 9.46, 11.019], [6.357, 13.969, 3.637], [6.716, 0.479, 1.523], [13.144, 2.978, 12.191], [0.958, 10.282, 2.548], [4.3, 5.052, 4.522], [12.389, 9.94, 3.462], [8.27, 13.128, 14.078], [3.887, 8.465, 3.496], [14.101, 6.215, 10.086], [13.774, 2.607, 9.636], [2.517, 14.83, 3.036], [2.38, 13.238, 9.91], [14.881, 12.494, 2.587]], "Sb": [[13.96, 2.745, 5.088], [14.855, 1.979, 1.109], [14.858, 6.831, 4.713], [6.01, 14.928, 10.258], [9.91, 4.859, 10.448], [1.341, 8.337, 13.943], [10.328, 1.377, 3.745], [13.422, 13.991, 8.206], [9.713, 0.623, 7.462], [3.667, 9.745, 9.117], [10.131, 8.489, 3.576], [6.582, 10.472, 5.06], [9.899, 13.112, 10.874], [10.123, 1.989, 14.517], [5.772, 7.223, 12.905], [11.908, 8.991, 7.655], [10.35, 10.146, 13.439], [4.495, 3.563, 13.366], [5.991, 5.355, 9.048], [2.145, 1.417, 11.212]], "Te": [[10.938, 7.057, 1.283], [4.414, 12.371, 11.29], [11.355, 13.632, 6.261], [0.018, 1.209, 7.338], [1.576, 2.42, 3.402], [8.405, 5.73, 7.519], [4.887, 14.849, 5.647], [0.727, 13.646, 4.773], [4.602, 5.791, 0.166], [10.126, 3.565, 1.956], [13.296, 10.652, 5.833], [2.906, 9.932, 0.832], [1.0, 13.944, 0.799], [5.657, 9.831, 14.128], [2.938, 7.423, 7.611], [4.724, 11.849, 3.322], [11.315, 6.801, 5.541], [12.349, 4.762, 8.72], [3.144, 1.914, 0.266], [9.256, 10.121, 7.37], [0.05, 8.289, 8.815], [2.266, 6.197, 3.14], [11.48, 12.716, 13.383], [0.64, 10.747, 12.645], [3.815, 0.045, 13.178], [0.326, 14.258, 11.22], [6.216, 8.266, 9.946], [5.493, 2.977, 2.815], [6.749, 7.589, 2.813], [1.041, 4.435, 10.174], [7.0, 4.571, 11.567], [8.4, 12.617, 4.595], [9.327, 14.697, 1.216], [11.574, 0.694, 9.664], [11.194, 4.616, 13.063], [8.472, 0.218, 12.159], [11.112, 3.006, 6.047], [9.172, 10.77, 0.986], [13.367, 7.312, 12.371], [3.386, 0.375, 8.734], [14.205, 4.784, 0.764], [6.99, 2.639, 14.365], [12.291, 10.957, 9.941], [5.305, 11.397, 7.508], [0.343, 4.882, 6.745], [7.5, 3.172, 4.74], [14.129, 8.567, 1.971], [12.758, 0.95, 13.829], [3.057, 7.405, 11.837], [1.811, 9.706, 4.968], [12.989, 5.171, 3.27], [1.351, 11.561, 8.219], [5.72, 13.455, 0.096], [10.298, 7.666, 10.573], [8.148, 11.047, 11.841], [0.564, 3.912, 12.934], [12.315, 12.238, 2.251], [5.138, 7.351, 5.871], [3.479, 3.571, 6.569], [7.811, 13.517, 8.567], [13.014, 0.729, 3.048], [6.93, 2.421, 8.717], [8.626, 6.901, 14.306]]}}, "structure_relaxed_by_dft": {"cubic_cell_side_angstrom": 15.149, "positions_angstrom": {"Ge": [[2.962, 12.13, 5.849], [5.755, 2.233, 6.317], [7.22, 5.036, 0.98], [8.62, 8.043, 8.808], [7.58, 8.747, 0.91], [14.238, 9.625, 11.101], [6.461, 14.001, 3.509], [6.764, 1.038, 0.787], [13.121, 2.872, 12.298], [0.802, 10.482, 2.558], [4.431, 5.226, 4.481], [12.42, 10.112, 3.529], [8.506, 13.141, 14.298], [3.817, 8.568, 3.406], [14.564, 6.134, 10.552], [13.948, 2.381, 9.773], [2.548, 15.028, 3.068], [2.481, 13.407, 9.948], [14.946, 12.729, 2.681]], "Sb": [[14.187, 2.932, 5.173], [14.962, 1.969, 1.262], [14.931, 6.955, 4.643], [6.15, 14.978, 10.355], [10.124, 4.845, 10.595], [1.205, 8.551, 14.066], [10.479, 1.502, 3.929], [13.567, 14.106, 8.159], [9.884, 0.648, 7.635], [3.674, 9.832, 9.22], [10.22, 8.538, 3.69], [6.729, 10.541, 5.233], [9.922, 12.905, 10.93], [10.228, 2.114, 14.698], [5.86, 7.556, 13.043], [12.076, 9.074, 7.709], [10.396, 10.051, 13.798], [4.44, 3.729, 13.391], [5.965, 5.344, 8.991], [2.571, 1.445, 11.103]], "Te": [[11.088, 7.106, 1.395], [4.509, 12.607, 11.466], [11.422, 13.792, 6.326], [15.119, 1.261, 7.398], [1.581, 2.465, 3.494], [8.446, 5.727, 7.591], [5.009, 14.961, 5.614], [0.781, 13.83, 4.853], [4.716, 5.887, 0.059], [10.267, 3.604, 1.99], [13.475, 10.727, 5.868], [2.746, 10.183, 0.845], [0.93, 14.14, 0.845], [5.744, 9.969, 14.758], [2.877, 7.538, 7.704], [4.817, 11.844, 3.499], [11.547, 6.923, 5.629], [12.666, 4.74, 9.114], [3.202, 2.057, 0.207], [9.379, 10.136, 7.458], [15.134, 8.256, 8.994], [2.266, 6.271, 3.142], [11.248, 12.781, 13.69], [0.568, 10.969, 12.762], [3.882, 14.975, 13.595], [0.478, 14.678, 11.162], [6.238, 8.301, 9.912], [5.663, 2.843, 2.511], [7.02, 7.117, 2.885], [1.325, 3.981, 10.291], [7.005, 4.992, 11.617], [8.514, 12.619, 4.652], [9.115, 15.02, 1.21], [11.746, 0.527, 9.84], [11.348, 4.696, 13.239], [8.559, 15.075, 12.221], [11.282, 3.07, 6.156], [9.265, 10.748, 1.242], [13.453, 7.606, 12.587], [3.545, 0.311, 8.623], [14.465, 4.892, 0.69], [7.002, 2.566, 13.754], [12.49, 11.169, 9.989], [5.32, 11.5, 7.58], [0.272, 5.116, 6.768], [7.52, 3.18, 4.604], [14.084, 8.783, 1.944], [12.794, 0.979, 14.172], [3.098, 7.689, 12.067], [1.808, 9.787, 4.906], [13.181, 5.219, 3.146], [1.37, 11.621, 8.413], [5.406, 13.953, 0.673], [10.404, 7.674, 10.691], [8.275, 10.824, 12.034], [0.437, 3.803, 12.979], [12.344, 12.462, 2.391], [5.024, 7.533, 5.878], [3.586, 3.697, 6.547], [7.946, 13.592, 8.645], [13.161, 0.764, 3.221], [6.917, 2.435, 8.683], [8.744, 7.077, 14.38]]}}, "run_times": ["melt and quench on a learned NEP in LAMMPS, and an anneal on PET-MAD-S 1.6, 6 runs (98 to 102 atoms): 1,112 to 1,625 s each on 4 vCPUs (AMD EPYC).", "r²SCAN+rVV10 relaxation in VASP, 5 runs (98 to 102 atoms): 821 to 1,965 s each on 16 vCPUs (AMD EPYC, Intel Xeon).", "r²SCAN response to a field in VASP (98 atoms): 2,132 s on 16 vCPUs (Intel Xeon).", "r²SCAN+rVV10 elastic constants in VASP, with no result: 1,408 s on 16 vCPUs (AMD EPYC).", "HSE06 levels in VASP, 3 runs (98 to 102 atoms): 178 to 325 s each on 16 vCPUs (AMD EPYC, Intel Xeon).", "r²SCAN optical spectrum in VASP, 3 runs (98 to 102 atoms): 722 to 875 s each on 16 vCPUs (AMD EPYC).", "r²SCAN response to a field in VASP, with no result, 2 runs: 112 to 131 s each on 16 vCPUs (AMD EPYC).", "r²SCAN+rVV10 elastic constants in VASP, 4 runs (98 to 102 atoms): 1,004 to 1,700 s each on 16 vCPUs (AMD EPYC, Intel Xeon)."]}